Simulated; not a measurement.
{"formula": "MgMo6S8", "space_group": "R-3", "property": "optical response and colour of a metal", "method": {"name": "r²SCAN", "program": "dft", "known_error": "In our tests on 21 metals, its reflectance near 633 nm missed the measured one by 4 percentage points in the median, but by 19 to 28 in copper, TiN and AuAl₂, and in an earlier test by 38 in VN."}, "notes": ["The spectrum is that of independent particles, without local fields or spin–orbit coupling. The free electrons' damping isn't calculated, but taken as 0.1 eV. The transitions between bands are smeared by 0.1 eV, and their lifetimes, which would smooth peaks and dips, are left out.", "A reflectance is a flat surface's at normal incidence, and the colour is that of its mirror reflection in daylight. They and ε are means over polarisations. The film is free-standing and has that mean ε, and the sunlight is AM1.5G. The sphere is far smaller than the wavelength, and a value for a range is a mean over photon energy. The dip is the lowest clear local minimum from 390 to 750 nm, and its place is only rough.", "The lowest plasmon is taken as the first energy at which ε₁ rises through zero with an ε₂ under 2, or under 5 if that zero is sharp. The strongest peak of energy loss can lie far higher. Over 8 eV ε₁ often grazes zero, so the plasmon can be many eV wide, and another zero could have counted. Its energy hasn't been tested against measurement."], "values": {"unscreened_plasma_energy_of_free_electrons_eV": 1.75, "least_unscreened_plasma_energy_over_polarisations_eV": 1.66, "polarisation_of_plasmon_and_onset": "along c", "lowest_plasmon_eV": 21.88, "interband_onset_eV": null, "reflectance_percent": {"450 nm": 39, "550 nm": 46, "633 nm": 46, "650 nm": 46}, "permittivity_at_633_nm": {"ε1": 19, "ε2": 15}, "dip_in_reflectance": {"wavelength_nm": 490, "reflectance_percent": 37}, "interband_ε2": {"0.5 eV": 14, "0.75 eV": 4.3, "1 eV": 3.4, "1.25 eV": 3.7, "1.5 eV": 2.3, "2 eV": 16, "3 eV": 14, "5 eV": 9.9}, "colour_CIELAB": {"L*": 72, "a*": 3, "b*": 6, "C*": 7}, "sunlight_absorbed_by_an_opaque_piece_percent": 61, "daylight_through_a_10_nm_film_percent": 27, "width_of_hyperbolic_range_eV": 0.0, "absorption_of_a_small_sphere_in_water_um2_per_um3": {"400 to 700 nm": 9.0, "700 to 1350 nm": 1.8}, "mean_interband_ε2_from_800_to_2500_nm": 4.3}, "structure": {"cell": {"a": 9.354, "c": 10.824}, "sites": [["Mg", "3a", 0, 0, 0], ["Mo", "18f", 0.0171, 0.1723, 0.3969], ["S", "6c", 0, 0, 0.2237], ["S", "18f", 0.011, 0.3834, 0.2532]], "relaxed_in": "r²SCAN", "starting_structure": "a guess, made by putting other elements into another crystal's structure, and relaxing or resizing it with learned potentials"}, "ground_state": {"method": "r²SCAN", "program": "dft", "energy_above_hull_meV_per_atom": 31, "magnetic_order": "none"}, "notes_on_the_results": {"notes": ["The free electrons' plasma energy is 1.75 eV (1.7 across c and 1.9 along c). The plasmon is given for light polarised along c, where the crystal conducts best. That polarisation's ε₁ first rises through zero at 0.73 eV, but with an ε₂ of 4.4 that is too damped to count as a plasmon. With such a loss a zero counts only if its width is under a fifth of its energy, and this one's width is 0.19 eV, which depends on the assumed damping. The lowest zero that is sharp, or has little loss, is the plasmon at 21.88 eV.", "Up to 8 eV, the mean ε₂ of the transitions between bands has local peaks of 18 at 2.1 eV and 14 at 3.1 eV. For light polarised along c, the ε₂ of the transitions between bands is already over 1 at 0.3 eV, the lowest energy that is looked at, so no onset is given. A clear window, in which it stays under 1 just above the plasmon, is looked for only where the plasmon lies under 5 eV.", "At 633 nm, depending on the polarisation, it reflects 47% across c and 44% along c, a contrast of 4 points by the unrounded values.", "Between 0.5 and 5 eV, a small sphere of it in water absorbs with its most prominent peak at 0.67 eV, where its cross-section for each volume is 9.9 μm² per μm³ and ε is −3.0 + 5.2i for the polarisation that absorbs most. By 5 eV that cross-section has risen further, to 39. The sphere's plasmon needs ε₁ near −3.5 and a small ε₂.", "From 5.71 eV to 5.78 eV, ε₁ is negative for one polarisation and positive for another, and that is the widest of several such stretches. But to count as hyperbolic it has to be larger in size than ε₂ in both, and no such range is 0.05 eV wide. Within that stretch it comes nearest at 5.76 eV, where ε is 0.24 + 11i across c and −0.16 + 10i along c.", "The remaining notes are on the crystal's structure and ground state.", "Another structure of this formula, one from the Materials Project in space group P-1, lies 23 meV per atom below the crystal.", "The ground state's Fermi level lies about 0.4 eV below a gap of about 1.1 eV, with 2 holes between them for every 15 atoms."]}, "run_times": {"this_property": ["r²SCAN single point with independent-particle optics (15 atoms, 250 k-points, 182 bands, k·p interpolation between the k-points): 38 s on 16 vCPUs (AMD EPYC)."]}}